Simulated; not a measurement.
{"formula": "Ta4C3", "space_group": "C2/m", "property": "optical response and colour of a metal", "method": {"name": "r²SCAN", "program": "dft", "known_error": "In our tests on 21 metals, its reflectance near 633 nm missed the measured one by 4 percentage points in the median, but by 19 to 28 in copper, TiN and AuAl₂, and in an earlier test by 38 in VN."}, "notes": ["The spectrum is that of independent particles, without local fields or spin–orbit coupling. The free electrons' damping isn't calculated, but taken as 0.1 eV. The transitions between bands are smeared by 0.1 eV, and their lifetimes, which would smooth peaks and dips, are left out.", "A reflectance is a flat surface's at normal incidence, and the colour is that of its mirror reflection in daylight. They and ε are means over polarisations. The film is free-standing and has that mean ε, and the sunlight is AM1.5G. The sphere is far smaller than the wavelength, and a value for a range is a mean over photon energy.", "The lowest plasmon is taken as the first energy at which ε₁ rises through zero with an ε₂ under 2, or under 5 if that zero is sharp. The strongest peak of energy loss can lie far higher. Over 8 eV ε₁ often grazes zero, so the plasmon can be many eV wide, and another zero could have counted. Its energy hasn't been tested against measurement."], "caution": "The crystal's structure or ground state is in some doubt; see the notes after the results.", "structure": {"cell": {"a": 11.506, "b": 3.114, "c": 5.446, "beta": 117.92}, "sites": [["Ta", "4i", 0.1245, 0, 0.4556], ["Ta", "4i", 0.3737, 0, 0.0352], ["C", "2a", 0, 0, 0], ["C", "4i", 0.2617, 0, 0.2646]], "relaxed_in": "r²SCAN", "starting_structure": "a calculated one from the Alexandria database"}, "values": {"unscreened_plasma_energy_of_free_electrons_eV": 4.57, "least_unscreened_plasma_energy_over_polarisations_eV": 3.79, "polarisation_of_plasmon_and_onset": "in the direction in which the crystal conducts best", "lowest_plasmon_eV": 23.27, "interband_onset_eV": null, "reflectance_percent": {"450 nm": 47, "550 nm": 52, "633 nm": 55, "650 nm": 54}, "permittivity_at_633_nm": {"ε1": 1.4, "ε2": 23}, "interband_ε2": {"0.5 eV": 50, "0.75 eV": 44, "1 eV": 29, "1.25 eV": 26, "1.5 eV": 23, "2 eV": 22, "3 eV": 14, "5 eV": 11}, "colour_CIELAB": {"L*": 78, "a*": 0, "b*": 5, "C*": 5}, "sunlight_absorbed_by_an_opaque_piece_percent": 44, "daylight_through_a_10_nm_film_percent": 23, "width_of_hyperbolic_range_eV": 0.0, "absorption_of_a_small_sphere_in_water_um2_per_um3": {"400 to 700 nm": 14, "700 to 1350 nm": 5.4}, "mean_interband_ε2_from_800_to_2500_nm": 34}, "ground_state": {"method": "r²SCAN", "program": "dft", "energy_above_hull_meV_per_atom": 94, "magnetic_order": "none"}, "notes_on_the_results": {"notes": ["The free electrons' plasma energy is 4.57 eV (5.3 along b, 4.5 nearly perpendicular to the bc plane and 3.8 at 8° from c). The plasmon is given for light polarised in the direction in which the crystal conducts best. That polarisation's ε₁ first rises through zero at 1.35 eV, but with an ε₂ of 23 that is too damped to count as a plasmon. The lowest zero that is sharp, or has little loss, is the plasmon at 23.27 eV.", "For light polarised in the direction in which the crystal conducts best, the ε₂ of the transitions between bands is already over 1 at 0.3 eV, the lowest energy that is looked at, so no onset is given. A clear window, in which it stays under 1 just above the plasmon, is looked for only where the plasmon lies under 5 eV.", "At 633 nm, by axis, ε is −1.9 + 30i at 3° from a, 1.0 + 22i along b and 5.0 + 19i nearly perpendicular to the ab plane. Depending on the polarisation, the reflectance runs from 49 to 61%, a contrast of 12 points.", "The absorption of a small sphere of it in water has no strong, clear peak between 0.5 and 5 eV, but rises to 39 μm² per μm³ by 5 eV. The sphere's plasmon needs ε₁ near −3.5 and a small ε₂.", "From 6.02 eV to 7.23 eV, ε₁ is negative for one polarisation and positive for another, and that is the widest of several such stretches. But to count as hyperbolic it has to be larger in size than ε₂ in both, and no such range is 0.05 eV wide. Within that stretch it comes nearest at 6.68 eV, where ε is −1.6 + 9.4i at 15° from c and 1.7 + 10i at 43° from a.", "The remaining notes are on the crystal's structure and ground state.", "The crystal lies 94 meV per atom above another structure of this formula, one from our own calculations in space group R-3m."]}, "run_times": {"this_property": ["r²SCAN single point with independent-particle optics (7 atoms, 768 k-points, 384-point k-mesh for the optics, 82 bands, k·p interpolation between the k-points): 90 s on 4 vCPUs (AMD EPYC)."]}}